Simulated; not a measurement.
{"formula": "YGaAl2", "space_group": "P4/mmm", "property": "relaxed structure and formation energy", "method": {"name": "r²SCAN", "program": "dft", "known_error": "On alloys and other crystals with few anions or none in our tests, it missed measured formation enthalpies by 0.05 eV per atom and volumes by 1.5% on average. Its competing phases and elements may have used any of our builds. Put on one zero, their energies agreed within 0.13 meV per atom in nine of ten, but about one magnetic run in fifty ended in another state."}, "notes": ["A learned potential took the relaxation's first steps, and DFT finished it. No distortion of lower symmetry was looked for, except any that an order of spins or orbitals brings, so the crystal may be unstable against one.", "The hull is built from a list of measured and predicted phases of these elements, in the same method. Most of those were relaxed by a learned potential and then loosely by DFT, which in a few left the potential's cell as it was.", "In our tests the cohesive energies of 22 transition metals missed by 0.4 eV per atom on average, and a compound carries its elements' errors in proportion.", "The states at the Fermi level are averaged over about 0.1 eV.", "The formation energy is relative to hcp Y (ferromagnetic in r²SCAN, unlike the real metal; the moments lower that metal by about 40 meV per Y atom), α-Ga and fcc Al.", "Our list of phases has no other structure of this formula, so none was compared."], "structure": {"cell": {"a": 4.224, "c": 4.261}, "sites": [["Y", "1a", 0, 0, 0], ["Ga", "1c", 0.5, 0.5, 0], ["Al", "2e", 0, 0.5, 0.5]], "relaxed_in": "r²SCAN", "before_relaxation": {"source": "a calculated one from the Alexandria database", "space_group": "P4/mmm", "cell": {"a": 4.237, "c": 4.324}, "sites": [["Y", "1a", 0, 0, 0], ["Ga", "1c", 0.5, 0.5, 0], ["Al", "2e", 0, 0.5, 0.5]]}}, "values": {"formation_energy_eV_per_atom": -0.463, "energy_above_hull_meV_per_atom": 61, "cohesive_energy_eV_per_atom": 4.0, "band_gap_eV": 0.0, "states_at_fermi_level_per_eV_per_atom": 0.35, "unenhanced_sommerfeld_coefficient_mJ_per_K2_per_mol_of_atoms": 0.83, "density_g_per_cm3": 4.64, "volume_Å3_per_atom": 19.01, "magnetic_order": "none", "dimensions_of_bonding": 3, "is_polar": false, "nearest_neighbours_Å": {"Al–Al": 2.99, "Y–Ga": 2.99}, "neighbours": {"Y": "4 Ga at 2.99 Å and 8 Al at 3.00 Å [cuboctahedron]", "Ga": "4 Y at 2.99 Å and 8 Al at 3.00 Å [cuboctahedron]", "Al": "4 Al at 2.99 Å, 4 Y at 3.00 Å and 4 Ga at 3.00 Å [cuboctahedron]"}, "lowest_mixture_of_other_formulas": [{"formula": "YAl3", "space_group": "P6_3/mmc", "share_of_atoms": 0.5, "formation_energy_eV_per_atom": -0.468, "structure_is_from": "the Materials Project"}, {"formula": "YGa2", "space_group": "P6/mmm", "share_of_atoms": 0.375, "formation_energy_eV_per_atom": -0.773, "structure_is_from": "the Materials Project"}, {"formula": "Al", "share_of_atoms": 0.125}], "energy_above_that_mixture_meV_per_atom": 61}, "notes_on_the_results": {"notes": ["The relaxed crystal is itself among the listed phases, one from Alexandria.", "No moments survive from a start with parallel spins."]}, "run_times": {"relaxation_and_ground_state": ["The learned potential PET-MAD, first guess at the structure, which DFT may not use (4 atoms): 11 s on 4 vCPUs (AMD EPYC).", "r²SCAN single point, 3 runs (4 atoms): from 6 s (392 k-points, light settings) to 8 s (392 k-points, spin-polarised, light settings) on 4 vCPUs (AMD EPYC), summing to 21 s.", "r²SCAN relaxation (4 atoms, 490 k-points, 5 steps): 8 s on 4 vCPUs (AMD EPYC).", "r²SCAN relaxation (4 atoms, 2,662 k-points, 4 steps): 11 s on 16 vCPUs (AMD EPYC).", "r²SCAN single point with band energies (4 atoms, 588 k-points, bands at 250 k-points): 9 s on 4 vCPUs (AMD EPYC).", "Together these used 6.2 vCPU-minutes."]}}